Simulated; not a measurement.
{"formula": "Ba2SnSbP", "space_group": "P2_1/m", "property": "Seebeck coefficient against doping and temperature", "of": {"carriers": "electrons"}, "method": {"name": "Boltzmann equation at a constant relaxation time, on HSE06's bands with spin–orbit coupling, as our own script fitted them to its levels and r²SCAN's", "program": "The DFT code and BoltzTraP2 26.3.1", "known_error": "In our tests on five undoped semimetals at 300 K, it had the wrong sign in two, and missed the measured coefficients by 8 to 79 μV/K, while it gave another, Fe₂VAl, a false gap of about 1 eV. In later tests with the DFT code on ScAs and WSi₂, whose bands overlap by over 1 eV, it had the right signs, and missed their small coefficients by up to 7 μV/K. In our tests on 16 doped crystals with gaps under 1 eV in r²SCAN, it missed 66 measured coefficients by 20 μV/K in the median, and nine in ten by under 70. Our checks add no k-points between the lines that a note describes, so a value can occasionally be off by several times what they show, above all where many bands cross near an edge, as in a supercell."}, "notes": ["The undoped values hang on the gap, and the coefficient above all on the assumption that electrons and holes have the same relaxation time.", "Each mass is that of one parabolic band with as many electrons and the same conductivity or Seebeck coefficient. Those are of the electrons alone, and count the undoped crystal's own among them.", "The values without an axis are for grains of all orientations side by side. In so low a symmetry the axes are the conductivity's principal ones, which are found anew at each doping and temperature.", "While one sign of carrier conducts, the coefficient depends on how the relaxation time changes with energy, and not on its length. The second set of values has scattering in proportion to the density of states, which in doped crystals missed measurements by more, nearly always falling short, and sometimes had the wrong sign.", "Doping only moves the Fermi level in the static crystal's bands, which is crude at 10²¹ per cm³. Phonon drag and polarons are left out, and whether the crystal can be so doped or so heated isn't calculated."], "caution": "Some of these results are doubtful; see the notes after them.", "values": {"net_doping_per_cm3": [1e+18, 1e+19, 1e+20, 1e+21], "seebeck_coefficient_microvolt_per_K": {"300 K": [-325, -153, -46, null], "600 K": [-166, -208, -91, null], "900 K": [-125, -162, -133, null]}, "seebeck_coefficient_with_scattering_by_density_of_states_microvolt_per_K": {"300 K": [-283, -111, -20, null], "600 K": [-228, -172, -41, null], "900 K": [-173, -162, -63, null]}, "seebeck_coefficient_by_axis_microvolt_per_K": {"best conducting": {"300 K": [-329, -155, -49, null], "600 K": [-217, -221, -97, null], "900 K": [-175, -196, -142, null]}, "second": {"300 K": [-321, -148, -39, null], "600 K": [-47, -193, -73, null], "900 K": [20, -75, -106, null]}, "third": {"300 K": [-305, -152, -42, null], "600 K": [-121, -161, -79, null], "900 K": [-125, -111, -112, null]}}, "conductivity_over_relaxation_time_1e18_per_ohm_m_s": {"300 K": [0.13, 1.2, 10, null], "600 K": [0.6, 1.3, 10, null], "900 K": [1.9, 2.3, 9.5, null]}, "conductivity_over_relaxation_time_by_axis_1e18_per_ohm_m_s": {"best conducting": {"300 K": [0.26, 2.5, 22, null], "600 K": [1.2, 2.7, 22, null], "900 K": [3.7, 4.7, 21, null]}, "second": {"300 K": [0.084, 0.77, 5.7, null], "600 K": [0.4, 0.78, 5.3, null], "900 K": [1.3, 1.4, 4.7, null]}, "third": {"300 K": [0.042, 0.39, 3.2, null], "600 K": [0.24, 0.43, 3.0, null], "900 K": [0.68, 0.81, 2.7, null]}}, "undoped_seebeck_coefficient_microvolt_per_K": {"300 K": -238, "600 K": -144, "900 K": -120}, "undoped_seebeck_coefficient_with_scattering_by_density_of_states_microvolt_per_K": {"300 K": -410, "600 K": -233, "900 K": -174}, "undoped_seebeck_coefficient_by_axis_microvolt_per_K": {"best conducting": {"300 K": -323, "600 K": -203, "900 K": -172}, "second": {"300 K": -64, "600 K": 11, "900 K": 32}, "third": {"300 K": -153, "600 K": -132, "900 K": -127}}, "undoped_conductivity_over_relaxation_time_1e18_per_ohm_m_s": {"300 K": 0.026, "600 K": 0.56, "900 K": 1.9}, "undoped_conductivity_over_relaxation_time_by_axis_1e18_per_ohm_m_s": {"best conducting": {"300 K": 0.048, "600 K": 1.1, "900 K": 3.6}, "second": {"300 K": 0.018, "600 K": 0.39, "900 K": 1.3}, "third": {"300 K": 0.012, "600 K": 0.23, "900 K": 0.67}}, "undoped_carriers_of_each_sign_per_cm3": {"300 K": 1.6e+17, "600 K": 3.8e+18, "900 K": 1.4e+19}, "fermi_level_above_the_conduction_band_bottom_eV": {"300 K": [-0.03, 0.05, 0.24, null], "600 K": [-0.05, 0.01, 0.22, null], "900 K": [-0.03, 0.0, 0.2, null]}, "conductivity_mass_in_electron_masses": {"300 K": [0.23, 0.23, 0.27, null], "600 K": [0.24, 0.25, 0.28, null], "900 K": [0.27, 0.27, 0.3, null]}, "seebeck_mass_in_electron_masses": {"300 K": [0.29, 0.29, 0.34, null], "600 K": [0.3, 0.31, 0.35, null], "900 K": [0.33, 0.34, 0.38, null]}, "highest_power_factor_over_relaxation_time_1e10_W_per_m_K2_s": {"300 K": 2.9, "600 K": 12, "900 K": 26}, "doping_at_that_power_factor_per_cm3": {"300 K": 1e+19, "600 K": 5e+20, "900 K": 6e+20}, "seebeck_coefficient_at_that_power_factor_microvolt_per_K": {"300 K": -133, "600 K": -59, "900 K": -83}, "with_a_coefficient_of_at_least_100_microvolt_per_K": {"highest_power_factor_over_relaxation_time_1e10_W_per_m_K2_s": {"600 K": 8.5, "900 K": 19}, "doping_at_that_power_factor_per_cm3": {"600 K": 6e+19, "900 K": 2e+20}, "seebeck_coefficient_at_that_power_factor_microvolt_per_K": {"600 K": -115, "900 K": -101}}, "gap_of_these_bands_eV": 0.23}, "structure": {"cell": {"a": 7.829, "b": 4.581, "c": 10.985, "beta": 108.64}, "sites": [["Ba", "2e", 0.2207, 0.25, 0.388], ["Ba", "2e", 0.2229, 0.25, 0.9827], ["Sn", "2e", 0.4982, 0.25, 0.7966], ["Sb", "2e", 0.6952, 0.25, 0.3485], ["P", "2e", 0.8293, 0.25, 0.8177]], "relaxed_in": "r²SCAN+rVV10", "starting_structure": "a calculated one from the Alexandria database"}, "ground_state": {"method": "r²SCAN+rVV10", "program": "dft", "energy_above_hull_meV_per_atom": 45, "magnetic_order": "none"}, "notes_on_the_results": {"notes": ["The bands are r²SCAN's, corrected by a fit to HSE06's own levels at 36 k-points. Near the edges the fit misses a point that is left out of it by about 6 meV, on average.", "The bands have a gap of 0.23 eV, against a gap of 0.09 eV in r²SCAN with spin–orbit coupling. HSE06 was made self-consistent on a thin k-mesh, which can widen a narrow gap by about 0.05 eV.", "Within 0.3 eV of their bottom, the conduction bands have minima at the zone-boundary point k = (0.5, 0, −0.5) (one valley). Here k is in the reciprocal axes of the conventional cell. Valleys with a barrier of under 15 meV between them count as one. Where two bands cross, the interpolation can make the crossing look like a valley.", "The sums count the calculated bands' states within 1.2 eV of the band edges, with BoltzTraP2's limit on the Fermi function's argument (fd._FD_XMAX) set to 60. For the second set, our script finds the mean squared velocity at each energy in bins of 0.005 meV, on up to eight randomly shifted k-meshes.", "BoltzTraP2 interpolated the bands from 689 k-points that symmetry leaves distinct, and misses further points near the edges by about 1 meV. The crystal's lattice planes lie up to 10.4 Å apart, so each k-point near a band edge was put on a line of 12 across the zone, at right angles to those planes. As a check, the sums were repeated with lines of half as many, and with a Fourier series that is smoother from one line to the next, and on a coarser mesh of the interpolated bands, each time with other random shifts. That changes the given tables of Seebeck coefficients and conductivities by 1% or less, with a coefficient's size taken as at least 86 μV/K and at most 500.", "The undoped crystal's own electrons and holes change the coefficient by 10 μV/K or more up to 10¹⁹ per cm³ at 600 K and up to 10¹⁹ at 900 K, and the second set's often at heavier doping and lower temperature too. Those values hang on the gap, and on giving electrons and holes the same relaxation time.", "A null Seebeck coefficient at one doping is where the Fermi level would lie over 0.5 eV beyond the gap, which wasn't calculated.", "The highest power factor is sought among the dopings of 10¹⁷ to 10²¹ per cm³ that give the coefficient the carriers' own sign, and leave the Fermi level within 0.5 eV of the gap. At 600 and 900 K it is still rising at one of those limits. At 600 and 900 K its coefficient is under 100 μV/K in size, so the carriers' own conduction of heat would leave a poor thermoelectric.", "The remaining notes are on the crystal's structure and ground state.", "In r²SCAN+rVV10, a gap as narrow as this crystal's is often half the real one, or less."]}, "run_times": {"this_property": ["r²SCAN single point, 2 runs (10 atoms): 9 s (30 k-points) and 17 s (96 k-points) on 4 vCPUs (AMD EPYC).", "r²SCAN single point with band energies (10 atoms, 60 k-points, bands at 113 k-points): 13 s on 16 vCPUs (AMD EPYC).", "r²SCAN single point with band energies, 2 runs (10 atoms, 60 k-points): 20 s (bands at 26 k-points) and 21 s (bands at 31 k-points) on 4 vCPUs (AMD EPYC).", "r²SCAN+SOC single point with band energies, 8 runs (10 atoms, 48 k-points): from 10 s (bands at 6 k-points) to 59 s (bands at 104 k-points) on 16 vCPUs, summing to 3.7 min.", "Gaussian-process model of a hybrid's correction to the bands, 3 runs: 1 to 2 s each on 4 vCPUs (AMD EPYC), summing to 4 s.", "HSE06+SOC single point with band energies, 2 runs (10 atoms, 12 k-points, light settings): 93 s (bands at 12 k-points) and 1.8 min (bands at 18 k-points) on 16 vCPUs (AMD EPYC).", "r²SCAN+SOC single point with band energies, 3 runs (10 atoms, 48 k-points): from 49 s to 1.7 min (both of those: bands at 117 k-points) on 16 vCPUs (Intel Xeon), summing to 3.4 min.", "BoltzTraP2, band interpolation and Boltzmann transport, 4 runs (10 atoms, 6 bands): from 14 s to 52 s (both of those: 689 irreducible k-points) on 4 vCPUs (AMD EPYC), summing to 2.3 min.", "BoltzTraP2, band interpolation and search for valleys (10 atoms, 6 bands, 345 irreducible k-points): 16 s on 4 vCPUs (AMD EPYC).", "Together these used 3.1 vCPU-hours."]}}